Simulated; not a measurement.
{"formula": "LiHgPaCl6", "space_group": "P-31c", "property": "relaxed structure and formation energy", "method": {"name": "r²SCAN+rVV10", "program": "dft", "known_error": "On compounds of Pa to Cm in our tests, with or without rVV10, it missed over 50 measured formation enthalpies by 0.07 to 0.08 eV per atom and 147 volumes by 2.2% on average. Its competing phases and elements may have used any of our builds. Put on one zero, their energies agreed within 0.13 meV per atom in nine of ten, but about one magnetic run in fifty ended in another state."}, "notes": ["The values with spin–orbit coupling rest on a further run, with no atom moved. All the others leave it out. With Pa to Cm we haven't tested the coupling's effect on the formation energy against measurement, and it can differ much between functionals and between programs.", "The hull is built from a list of measured and predicted phases of these elements, in the same method. Most of those were relaxed by a learned potential and then loosely by DFT, which in a few left the potential's cell as it was.", "In our tests the cohesive energies of Th to Cm missed by up to 1 eV per atom.", "Our list of phases has no other structure of this formula, so none was compared.", "Few compounds of Pa have been made, so a missing competing phase is likelier than usual.", "Protactinium has no stable isotope, so this crystal is radioactive.", "Where empty 5f levels set the gap, that in r²SCAN+rVV10 can be far narrower than a hybrid functional's, and we haven't tested it against measurement.", "With spin–orbit coupling a gap in r²SCAN+rVV10 is usually too narrow, so it needn't be nearer the real one than the gap without."], "values": {"formation_energy_eV_per_atom": -1.85, "energy_above_hull_meV_per_atom": 72, "cohesive_energy_eV_per_atom": 3.75, "band_gap_eV": 1.15, "gap_is_direct": true, "least_direct_gap_eV": 1.15, "density_g_per_cm3": 3.56, "volume_Å3_per_atom": 33.76, "magnetic_order": "none", "formation_energy_with_spin_orbit_eV_per_atom": -1.849, "band_gap_with_spin_orbit_eV": 1.02, "least_direct_gap_with_spin_orbit_eV": 1.02, "dimensions_of_bonding": 3, "is_polar": false, "nearest_neighbours_Å": {"Li–Cl": 2.56, "Pa–Cl": 2.56, "Hg–Cl": 3.55}, "neighbours": {"Li": "6 Cl at 2.56 Å [LiCl₆ octahedron, angles 86 to 93°]", "Hg": "6 Cl at 3.55 Å", "Pa": "6 Cl at 2.56 Å [PaCl₆ octahedron, angles 86 to 93°]", "Cl": "1 Pa at 2.56 Å, 1 Li at 2.56 Å and 1 Hg at 3.55 Å"}, "shortest_distances_of_other_pairs_Å": {"Li–Pa": 3.74}, "lowest_mixture_of_other_formulas": [{"formula": "LiPaCl6", "space_group": "C2/m", "share_of_atoms": 0.889, "formation_energy_eV_per_atom": -2.163, "structure_is_from": "Alexandria"}, {"formula": "Hg", "share_of_atoms": 0.111}], "energy_above_that_mixture_meV_per_atom": 72}, "structure": {"cell": {"a": 6.471, "c": 16.758}, "sites": [["Li", "2c", "1/3", "2/3", 0.25], ["Hg", "2b", 0, 0, 0], ["Pa", "2d", "2/3", "1/3", 0.25], ["Cl", "12i", 0.0001, 0.3516, 0.663]], "relaxed_in": "r²SCAN+rVV10", "before_relaxation": {"source": "a calculated one from the Alexandria database", "space_group": "P-31c", "cell": {"a": 6.671, "c": 18.721}, "sites": [["Li", "2c", "1/3", "2/3", 0.25], ["Hg", "2b", 0, 0, 0], ["Pa", "2d", "2/3", "1/3", 0.25], ["Cl", "12i", 0.0065, 0.3634, 0.6718]]}}, "notes_on_the_results": {"notes": ["DFT reaches this structure both by itself and after a learned potential has taken the relaxation's first steps. No distortion of lower symmetry was looked for, except any that an order of spins or orbitals brings, so the crystal may be unstable against one.", "Through its 6 Cl, Li shares edges with 3 Pa, and corners with 6 Hg. Through its 6 Cl, Hg shares corners with 6 Li and 6 Pa. Through its 6 Cl, Pa shares edges with 3 Li, and corners with 6 Hg.", "The crystal's strongest bonds, judged by their lengths, formed layers before its relaxation, and now form a three-dimensional network. A bond that joins them, Hg–Cl, has shortened from 4.01 to 3.55 Å.", "The formation energy is relative to bcc Li, solid Hg, tetragonal Pa and Cl₂ molecules.", "No moments survive from a start with parallel spins.", "The band gap is direct, at a point near k = (0.33, 0.33, 0.35). The conduction bands are as low at M, to within 0.01 eV. Here k is in the reciprocal axes of the conventional cell."]}, "run_times": {"relaxation_and_ground_state": ["The learned potential PET-MAD, first guess at the structure, which DFT may not use (18 atoms): 13 s on 4 vCPUs (AMD EPYC).", "r²SCAN+rVV10 single point (18 atoms, 32 k-points, spin-polarised): 17 s on 16 vCPUs (Intel Xeon).", "r²SCAN+rVV10 single point, 2 runs (18 atoms, 12 k-points): 11 s and 33 s (spin-polarised) on 4 vCPUs (Intel Xeon).", "r²SCAN+rVV10 relaxation, 3 runs (18 atoms): from 14 s (75 k-points, 2 steps) to 21 s (12 k-points, 5 steps) on 16 vCPUs (Intel Xeon), summing to 56 s.", "r²SCAN+rVV10 relaxation (18 atoms, 12 k-points, 4 steps): 21 s on 4 vCPUs (Intel Xeon).", "r²SCAN+rVV10 single point with band energies, 2 runs (18 atoms, 32 k-points): 7 s (bands at 13 k-points) and 10 s (bands at 20 k-points) on 16 vCPUs.", "r²SCAN+rVV10 single point with band energies (18 atoms, 32 k-points, bands at 7 k-points): 28 s on 4 vCPUs (Intel Xeon).", "r²SCAN+rVV10+SOC single point with band energies, 2 runs (18 atoms, 12 k-points): 13 s (bands at 10 k-points) and 18 s (with a search for the band edges over many further k-points) on 16 vCPUs (AMD EPYC).", "Together these used 39 vCPU-minutes."]}}